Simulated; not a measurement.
{"formula": "Ba6La2Ga4O15", "space_group": "Cc", "property": "band gap", "method": {"name": "HSE06, without phonons or spin–orbit coupling, but for the values that name the coupling", "program": "dft", "known_error": "In our tests on crystals other than halides to which it gave 4 to 6 eV, HSE06 missed 14 measured band gaps by 0.4 eV on average, nearly always too narrow, and 28 edges of absorption by as much, either way."}, "notes": ["Coordinates of k are in the reciprocal axes of the conventional cell."], "structure": {"cell": {"a": 11.912, "b": 20.416, "c": 7.102, "beta": 90.57}, "sites": [["Ba", "4a", 0, 0.0019, 0], ["Ba", "4a", 0.0045, 0.1746, 0.3364], ["Ba", "4a", 0.2202, 0.2626, 0.6666], ["Ba", "4a", 0.2378, 0.4137, 0.3343], ["Ba", "4a", 0.2584, 0.0876, 0.8239], ["Ba", "4a", 0.5002, 0.167, 0.5177], ["La", "4a", -0.0011, 0.4796, 0.6614], ["La", "4a", 0.2827, 0.2403, 0.1644], ["Ga", "4a", 0.0047, 0.1782, 0.8307], ["Ga", "4a", 0.0016, 0.3348, 0.4731], ["Ga", "4a", 0.2307, 0.4125, 0.8388], ["Ga", "4a", 0.2693, 0.0878, 0.3242], ["O", "4a", 0.0008, 0.417, 0.3324], ["O", "4a", 0.0227, 0.0992, 0.7146], ["O", "4a", 0.1201, 0.295, 0.3265], ["O", "4a", 0.1218, 0.3811, 0.6607], ["O", "4a", 0.1257, 0.1964, 0.9893], ["O", "4a", 0.135, 0.4667, 0.9712], ["O", "4a", 0.1476, 0.0446, 0.232], ["O", "4a", 0.2372, 0.1642, 0.4455], ["O", "4a", 0.2703, 0.3417, 0.9871], ["O", "4a", 0.3498, 0.4548, 0.7353], ["O", "4a", 0.3631, 0.0336, 0.4645], ["O", "4a", 0.3713, 0.3103, 0.4505], ["O", "4a", 0.374, 0.1209, 0.1488], ["O", "4a", 0.3815, 0.2061, 0.8423], ["O", "4a", 0.4946, 0.2485, 0.1639]], "relaxed_in": "r²SCAN", "starting_structure": "a calculated one from the Materials Project"}, "values": {"band_gap_eV": 5.18, "gap_type": "indirect, but nearly direct", "valence_top_at": "zone-boundary point k = (0, 1, 0)", "conduction_bottom_at": "Γ", "least_direct_gap_eV": 5.2, "least_direct_gap_at": "Γ", "band_gap_with_spin_orbit_eV": 5.17}, "ground_state": {"method": "r²SCAN", "program": "dft", "energy_above_hull_meV_per_atom": 0, "band_gap_eV": 4.27, "magnetic_order": "none"}, "notes_on_the_results": {"notes": ["The gap with spin–orbit coupling is HSE06's, less the 0.01 eV that the coupling takes from the gap in r²SCAN on this structure."]}, "run_times": {"this_property": ["HSE06 single point with band energies (54 atoms, 6 k-points, bands at 4 k-points): 59 s on 32 vCPUs (AMD EPYC).", "r²SCAN+SOC single point with band energies (54 atoms, 12 k-points, with a search for the band edges over many further k-points): 5.9 min on 16 vCPUs (AMD EPYC).", "Together these used 2.1 vCPU-hours.", "Of these, the runs added for a study of the band edges with spin–orbit coupling (methods run: r²SCAN+SOC) used 95 vCPU-minutes.", "A calculation may also rest on runs that weren't added for it."]}}